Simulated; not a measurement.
{"series": "Ag through sheets with a six-atom hole (one ring) whose 6 rim atoms each carry one H", "what_changes": "the sheet", "about": "These values are gathered from the members' own records, and the series may have further members that aren't given here. A pair of members is compared in the methods that have both. The methods disagree on it if two put it in opposite orders, each by more than any stated margin, and it's otherwise too close to tell if one is within that margin. Signs are counted likewise. A percentage is null where the mean size is within the margin. Agreement between methods doesn't show that they're right.", "quantities": [{"quantity": "the barrier for one neutral atom to pass through, from where it lands on the upper face (0 where it falls into the opening; a low one can hide a deep trap, as it leaves out the energy to get away), in eV", "methods_and_checks": ["Plane-wave PAW DFT in our DFT code, on a neutral, free-standing sheet. r²SCAN+rVV10 (in TaS₂ and NbS₂, rev-vdW-DF2) relaxed the minima and paths, which the learned potential PET-MAD-S 1.6 proposed, and the other functionals are single points at its structures. The barriers are unchecked, as we found no measured one for a metal's passage through a known opening. Against related measurements, mostly on supported sheets or bulk crystals, r²SCAN+rVV10 missed two of our marks. Taking a top under the free atom's energy plus 0.3 eV as passable, it gave 4 of 5 reported outcomes (3 of them inferred with DFT's help), but not the only one that was blocked, Au at bilayer silica. For K on graphene it gave a binding 46% (0.46 eV) stronger, and a height just over 7% lower, than those on graphite, against marks of 25% and 7%. It met our marks on 6 bond lengths in graphene's holes (1.2% off on average; 4 are EXAFS fits of N-doped carbon powders) and on adatoms' sites and magnetism (5 of 6 right, but not Co's site). The search can miss a lower path or minimum. A second one, with other random starts and twice the effort, moved 5 of 58 random cases' barriers by over 0.1 eV: one down by 0.4 eV (53%), and four up by 8 to 14%. Another learned potential led DFT to a barrier over 0.1 eV lower in 2 of 27 (by 4 to 5%), and to such a deeper minimum in 1 of 28 (by 7% of its binding). Cells about twice as large moved 10 barriers by 0.05 eV on average (1.5% of their mean, but 45% of the smallest), and their binding energies by up to 7%, though the cases that depend most on the k-mesh weren't among them. In 4 cases VASP, on the same structures, differed by up to 0.02 eV in the barrier (at most 8%) and up to 0.13 eV in the binding energy (29% of that one)."], "members": [{"member": "graphene", "r²SCAN+rVV10": 1.3, "HSE06+rVV10": 1.56, "rev-vdW-DF2": 1.32, "RPBE": 1.42}, {"member": "monolayer h-BN", "r²SCAN+rVV10": 0.87, "HSE06+rVV10": 1.06, "rev-vdW-DF2": 0.86, "RPBE": 0.96}], "agreement": {"margin": 0.1, "all methods": {"on_each_member's_sign": {"agree": 2, "disagree": 0}, "on_each_pair's_order": {"agree": 1, "disagree": 0}}, "HSE06+rVV10 against r²SCAN+rVV10": {"on_each_member's_sign": {"agree": 2, "disagree": 0}, "on_each_pair's_order": {"agree": 1, "disagree": 0}, "mean_difference": 0.225, "mean_absolute_difference_as_percent_of_the_mean_size": 20.7, "mean_absolute_difference_in_changes_between_members_as_percent_of_their_mean_size": 16.3}, "rev-vdW-DF2 against r²SCAN+rVV10": {"on_each_member's_sign": {"agree": 2, "disagree": 0}, "on_each_pair's_order": {"agree": 1, "disagree": 0}, "mean_difference": 0.005, "mean_absolute_difference_as_percent_of_the_mean_size": 1.4, "mean_absolute_difference_in_changes_between_members_as_percent_of_their_mean_size": 7.0}, "RPBE against r²SCAN+rVV10": {"on_each_member's_sign": {"agree": 2, "disagree": 0}, "on_each_pair's_order": {"agree": 1, "disagree": 0}, "mean_difference": 0.105, "mean_absolute_difference_as_percent_of_the_mean_size": 9.7, "mean_absolute_difference_in_changes_between_members_as_percent_of_their_mean_size": 7.0}}}, {"quantity": "the atom's binding energy in the deepest minimum that was found at the opening with the sheet's atoms in their places, from the free atom (positive where it binds), in eV", "methods_and_checks": ["Plane-wave PAW DFT in our DFT code, on a neutral, free-standing sheet. r²SCAN+rVV10 (in TaS₂ and NbS₂, rev-vdW-DF2) relaxed the minima and paths, which the learned potential PET-MAD-S 1.6 proposed, and the other functionals are single points at its structures. The barriers are unchecked, as we found no measured one for a metal's passage through a known opening. Against related measurements, mostly on supported sheets or bulk crystals, r²SCAN+rVV10 missed two of our marks. Taking a top under the free atom's energy plus 0.3 eV as passable, it gave 4 of 5 reported outcomes (3 of them inferred with DFT's help), but not the only one that was blocked, Au at bilayer silica. For K on graphene it gave a binding 46% (0.46 eV) stronger, and a height just over 7% lower, than those on graphite, against marks of 25% and 7%. It met our marks on 6 bond lengths in graphene's holes (1.2% off on average; 4 are EXAFS fits of N-doped carbon powders) and on adatoms' sites and magnetism (5 of 6 right, but not Co's site). The search can miss a lower path or minimum. A second one, with other random starts and twice the effort, moved 5 of 58 random cases' barriers by over 0.1 eV: one down by 0.4 eV (53%), and four up by 8 to 14%. Another learned potential led DFT to a barrier over 0.1 eV lower in 2 of 27 (by 4 to 5%), and to such a deeper minimum in 1 of 28 (by 7% of its binding). Cells about twice as large moved 10 barriers by 0.05 eV on average (1.5% of their mean, but 45% of the smallest), and their binding energies by up to 7%, though the cases that depend most on the k-mesh weren't among them. In 4 cases VASP, on the same structures, differed by up to 0.02 eV in the barrier (at most 8%) and up to 0.13 eV in the binding energy (29% of that one)."], "members": [{"member": "graphene", "r²SCAN+rVV10": 0.44, "HSE06+rVV10": 0.29, "rev-vdW-DF2": 0.31, "RPBE": -0.15}, {"member": "monolayer h-BN", "r²SCAN+rVV10": 0.37, "HSE06+rVV10": 0.21, "rev-vdW-DF2": 0.22, "RPBE": -0.19}], "agreement": {"margin": 0.1, "all methods": {"on_each_member's_sign": {"agree": 0, "disagree": 2}, "on_each_pair's_order": {"agree": 0, "disagree": 0, "too_close_to_tell": 1}}, "HSE06+rVV10 against r²SCAN+rVV10": {"on_each_member's_sign": {"agree": 2, "disagree": 0}, "on_each_pair's_order": {"agree": 0, "disagree": 0, "too_close_to_tell": 1}, "mean_difference": -0.155, "mean_absolute_difference_as_percent_of_the_mean_size": 38.3, "mean_absolute_difference_in_changes_between_members_as_percent_of_their_mean_size": null}, "rev-vdW-DF2 against r²SCAN+rVV10": {"on_each_member's_sign": {"agree": 2, "disagree": 0}, "on_each_pair's_order": {"agree": 0, "disagree": 0, "too_close_to_tell": 1}, "mean_difference": -0.14, "mean_absolute_difference_as_percent_of_the_mean_size": 34.6, "mean_absolute_difference_in_changes_between_members_as_percent_of_their_mean_size": null}, "RPBE against r²SCAN+rVV10": {"on_each_member's_sign": {"agree": 0, "disagree": 2}, "on_each_pair's_order": {"agree": 0, "disagree": 0, "too_close_to_tell": 1}, "mean_difference": -0.575, "mean_absolute_difference_as_percent_of_the_mean_size": 142.0, "mean_absolute_difference_in_changes_between_members_as_percent_of_their_mean_size": null}}}]}